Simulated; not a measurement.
{"formula": "BaPtF6", "space_group": "R-3m", "property": "Seebeck coefficient against doping and temperature", "of": {"carriers": "holes"}, "method": {"name": "Boltzmann equation at a constant relaxation time, on r²SCAN's bands with spin–orbit coupling", "program": "The DFT code and BoltzTraP2 26.3.1", "known_error": "In our only tests with gaps over 1 eV in r²SCAN, on three oxides and TiCoSb, whose gaps reach 2.2 eV, it fell short of all 14 measured coefficients, typically by a third."}, "notes": ["BoltzTraP2 interpolated the bands from 125 k-points that symmetry leaves distinct, and misses further points near the edges by about 1 meV.", "Each mass is that of one parabolic band with as many holes and the same conductivity or Seebeck coefficient.", "The values without an axis are for grains of all orientations side by side.", "While one sign of carrier conducts, the coefficient depends on how the relaxation time changes with energy, and not on its length. The second set of values has scattering in proportion to the density of states, which in doped crystals missed measurements by more, nearly always falling short, and sometimes had the wrong sign.", "Doping only moves the Fermi level in the static crystal's bands, which is crude at 10²¹ per cm³. Phonon drag and polarons are left out, and whether the crystal can be so doped or so heated isn't calculated.", "The remaining notes are on the crystal's structure and ground state.", "In our tests on compounds of Rh, Ir, Pd, Pt or Au with oxygen or a halogen, the gap in r²SCAN was typically 30 to 50% narrower than HSE06's, which may itself be too wide.", "With spin–orbit coupling a gap in r²SCAN is usually too narrow, so it needn't be nearer the real one than the gap without."], "caution": "Some of these results are doubtful; see the notes after them.", "values": {"net_doping_per_cm3": [1e+18, 1e+19, 1e+20, 1e+21], "seebeck_coefficient_microvolt_per_K": {"300 K": [822, 623, 425, 224], "600 K": [834, 636, 437, 234], "900 K": [838, 640, 441, 238]}, "seebeck_coefficient_with_scattering_by_density_of_states_microvolt_per_K": {"300 K": [778, 580, 381, 186], "600 K": [824, 626, 427, 227], "900 K": [836, 638, 440, 238]}, "seebeck_coefficient_by_axis_microvolt_per_K": {"a": {"300 K": [822, 624, 425, 226], "600 K": [837, 639, 440, 238], "900 K": [841, 643, 444, 241]}, "c": {"300 K": [822, 623, 424, 223], "600 K": [833, 635, 436, 233], "900 K": [836, 638, 439, 237]}}, "conductivity_over_relaxation_time_1e18_per_ohm_m_s": {"300 K": [0.00062, 0.0062, 0.061, 0.57], "600 K": [0.00031, 0.0031, 0.031, 0.29], "900 K": [0.00021, 0.0021, 0.02, 0.19]}, "conductivity_over_relaxation_time_by_axis_1e18_per_ohm_m_s": {"a": {"300 K": [0.00025, 0.0025, 0.025, 0.23], "600 K": [0.00013, 0.0013, 0.013, 0.12], "900 K": [8.7e-05, 0.00087, 0.0087, 0.082]}, "c": {"300 K": [0.0013, 0.013, 0.13, 1.2], "600 K": [0.00067, 0.0067, 0.067, 0.63], "900 K": [0.00044, 0.0044, 0.044, 0.42]}}, "fermi_level_below_the_valence_band_top_eV": {"300 K": [-0.21, -0.15, -0.09, -0.03], "600 K": [-0.46, -0.34, -0.22, -0.1], "900 K": [-0.71, -0.53, -0.35, -0.17]}, "conductivity_mass_in_electron_masses": {"300 K": [46, 46, 46, 50], "600 K": [91, 91, 92, 97], "900 K": [140, 140, 140, 150]}, "seebeck_mass_in_electron_masses": {"300 K": [13, 13, 13, 12], "600 K": [7.0, 7.0, 7.0, 6.4], "900 K": [4.8, 4.8, 4.8, 4.4]}, "highest_power_factor_over_relaxation_time_1e10_W_per_m_K2_s": {"300 K": 2.9, "600 K": 1.6, "900 K": 1.1}, "doping_at_that_power_factor_per_cm3": {"300 K": 1e+21, "600 K": 1e+21, "900 K": 1e+21}, "seebeck_coefficient_at_that_power_factor_microvolt_per_K": {"300 K": 224, "600 K": 234, "900 K": 238}, "gap_of_these_bands_eV": 2.86}, "structure": {"cell": {"a": 7.488, "c": 7.263}, "sites": [["Ba", "3a", 0, 0, 0], ["Pt", "3b", 0, 0, 0.5], ["F", "18h", 0.117, 0.883, 0.6671]], "relaxed_in": "r²SCAN", "starting_structure": "a calculated one from the Open Quantum Materials Database"}, "ground_state": {"method": "r²SCAN", "program": "dft", "energy_above_hull_meV_per_atom": 5, "magnetic_order": "none"}, "notes_on_the_results": {"notes": ["The holes are so heavy that they may hop rather than move in bands, which the calculation assumes.", "The bands have a gap of 2.86 eV, against a gap of 3.11 eV without spin–orbit coupling.", "Within 0.3 eV of their top, the valence bands have maxima at the zone-boundary point k = (0, 1, 0.5) (one valley). Here k is in the reciprocal axes of the conventional cell. Valleys with a barrier of under 15 meV between them count as one.", "The highest power factor is sought among the dopings of 10¹⁷ to 10²¹ per cm³ that give the coefficient the carriers' own sign, and leave the Fermi level within 0.5 eV of the gap. At 300, 600 and 900 K it is still rising at one of those limits.", "The remaining notes are on the crystal's structure and ground state.", "The crystal lies 5 meV per atom above another structure of this formula, one from OQMD in space group R-3."]}, "run_times": {"this_property": ["r²SCAN+SOC single point with band energies, 2 runs (8 atoms, 100 k-points): 10 s (bands at 40 k-points) and 15 s (bands at 125 k-points) on 16 vCPUs (AMD EPYC).", "BoltzTraP2, band interpolation and Boltzmann transport (8 atoms, 5 bands, 125 irreducible k-points): 5 s on 4 vCPUs (Intel Xeon).", "BoltzTraP2, band interpolation and search for valleys (8 atoms, 5 bands, 125 irreducible k-points): 2 s on 4 vCPUs (Intel Xeon).", "Together these used 7.1 vCPU-minutes."]}}